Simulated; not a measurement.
{"formula": "Ca2Ag2Si", "space_group": "C2/c", "property": "optical response and colour of a metal", "method": {"name": "r²SCAN", "program": "dft", "known_error": "In our tests on 21 metals, its reflectance near 633 nm missed the measured one by 4 percentage points in the median, but by 19 to 28 in copper, TiN and AuAl₂, and in an earlier test by 38 in VN."}, "notes": ["The spectrum is that of independent particles, without local fields or spin–orbit coupling. The free electrons' damping isn't calculated, but taken as 0.1 eV. The transitions between bands are smeared by 0.1 eV, and their lifetimes, which would smooth peaks and dips, are left out.", "A reflectance is a flat surface's at normal incidence, and the colour is that of its mirror reflection in daylight. They and ε are means over polarisations. The film is free-standing and has that mean ε, and the sunlight is AM1.5G. The sphere is far smaller than the wavelength, and a value for a range is a mean over photon energy.", "r²SCAN puts the filled d bands of Ag too high, so any transitions from them begin too low, in a true metal by some tenths of an eV.", "The lowest plasmon is taken as the first energy at which ε₁ rises through zero with an ε₂ under 2, or under 5 if that zero is sharp. The strongest peak of energy loss can lie far higher. Over 8 eV ε₁ often grazes zero, so the plasmon can be many eV wide, and another zero could have counted. Its energy hasn't been tested against measurement."], "values": {"unscreened_plasma_energy_of_free_electrons_eV": 2.13, "least_unscreened_plasma_energy_over_polarisations_eV": 1.78, "polarisation_of_plasmon_and_onset": "in the direction in which the crystal conducts best", "lowest_plasmon_eV": 11.35, "interband_onset_eV": null, "reflectance_percent": {"450 nm": 57, "550 nm": 59, "633 nm": 59, "650 nm": 60}, "permittivity_at_633_nm": {"ε1": -6.1, "ε2": 19}, "interband_ε2": {"0.5 eV": 27, "0.75 eV": 29, "1 eV": 39, "1.25 eV": 36, "1.5 eV": 31, "2 eV": 18, "3 eV": 7.2, "5 eV": 4.6}, "plasmonic_quality_−ε1/ε2_at_633_nm": 0.32, "colour_CIELAB": {"L*": 81, "a*": 0, "b*": 1, "C*": 1}, "sunlight_absorbed_by_an_opaque_piece_percent": 42, "daylight_through_a_10_nm_film_percent": 27, "width_of_hyperbolic_range_eV": 0.0, "absorption_of_a_small_sphere_in_water_um2_per_um3": {"400 to 700 nm": 23, "700 to 1350 nm": 4.3}, "mean_interband_ε2_from_800_to_2500_nm": 33}, "structure": {"cell": {"a": 9.894, "b": 5.817, "c": 8.082, "beta": 105.85}, "sites": [["Ca", "8f", 0.1542, 0.1264, 0.151], ["Ag", "8f", 0.1258, 0.3759, 0.4913], ["Si", "4e", 0, 0.6836, 0.25]], "relaxed_in": "r²SCAN", "starting_structure": "a guess, made by putting other elements into a known structure and scaling its cell"}, "ground_state": {"method": "r²SCAN", "program": "dft", "energy_above_hull_meV_per_atom": 63, "magnetic_order": "none"}, "notes_on_the_results": {"notes": ["The free electrons' plasma energy is 2.13 eV (2.6 at 24° from c, 2.0 along b and 1.8 at 40° from a). The plasmon is given for light polarised in the direction in which the crystal conducts best. That polarisation's ε₁ first rises through zero at 0.48 eV, but with an ε₂ of 32 that is too damped to count as a plasmon. The lowest zero that is sharp, or has little loss, is the plasmon at 11.35 eV.", "Up to 8 eV, the mean ε₂ of the transitions between bands has a local peak of 39 at 1.1 eV. For light polarised in the direction in which the crystal conducts best, the ε₂ of the transitions between bands is already over 1 at 0.3 eV, the lowest energy that is looked at, so no onset is given. A clear window, in which it stays under 1 just above the plasmon, is looked for only where the plasmon lies under 5 eV.", "At 633 nm, by axis, ε is −11 + 24i at 29° from c, −5.7 + 17i at 44° from a and −1.6 + 17i along b. Depending on the polarisation, the reflectance runs from 53 to 66%, a contrast of 14 points by the unrounded values.", "The absorption of a small sphere of it in water has no strong, clear peak between 0.5 and 5 eV, but rises to 87 μm² per μm³ by 5 eV. The sphere's plasmon needs ε₁ near −3.5 and a small ε₂.", "From 5.29 eV to 6.02 eV, ε₁ is negative for one polarisation and positive for another, and that is the widest of several such stretches. But to count as hyperbolic it has to be larger in size than ε₂ in both, and no such range is 0.05 eV wide. Within that stretch it comes nearest at 5.68 eV, where ε is −1.1 + 3.9i at 13° from c and 0.43 + 4.1i along b."]}, "run_times": {"this_property": ["r²SCAN single point with independent-particle optics (10 atoms, 288 k-points, 144-point k-mesh for the optics, 147 bands, k·p interpolation between the k-points): 44 s on 16 vCPUs (AMD EPYC)."]}}